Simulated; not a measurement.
{"formula": "C16H18FN", "space_group": "C2", "property": "relaxed structure and formation energy", "method": {"name": "r²SCAN+rVV10", "program": "dft", "known_error": "On molecular and organic crystals with hydrogen in our tests, none with a Hubbard U, it put 14 formation energies 0.1 eV per atom below their measured enthalpies, and made volumes 5% too small, on average. Its competing phases and elements may have used any of our builds. Put on one zero, their energies agreed within 0.13 meV per atom in nine of ten, but about one magnetic run in fifty ended in another state."}, "notes": ["The hull is built from a list of measured and predicted phases of these elements, in the same method. Most of those were relaxed by a learned potential and then loosely by DFT, which in a few left the potential's cell as it was.", "The formation energy leaves out zero-point energy, which matters with so much hydrogen.", "The cohesive energy is relative to free atoms, and not to free molecules.", "An organic compound can lie far above the hull and still keep, since its bonds change only over high barriers.", "The groups are judged by their atoms' distances, and leave out bonds to metals.", "A label such as C1 counts that element's sites, in the structure's order.", "The formation energy is relative to graphite, H₂ molecules, N₂ molecules and F₂ molecules.", "Our list of phases has no other structure of this formula, so none was compared.", "In a crystal of molecules, the gap in r²SCAN+rVV10 was typically 35 to 45% narrower than by G₀W₀ in our tests."], "structure": {"cell": {"a": 10.491, "b": 6.708, "c": 18.106, "beta": 99.84}, "sites": [["C", "4c", 0.0741, 0.0058, 0.3073], ["C", "4c", 0.1025, 0.6944, 0.9158], ["C", "4c", 0.132, 0.8482, 0.8703], ["C", "4c", 0.1264, 0.7866, 0.4449], ["C", "4c", 0.1519, 0.2731, 0.5837], ["C", "4c", 0.1459, 0.8035, 0.3055], ["C", "4c", 0.1479, 0.2433, 0.1081], ["C", "4c", 0.1844, 0.5, 0.7364], ["C", "4c", 0.1748, 0.0903, 0.0623], ["C", "4c", 0.1987, 0.5652, 0.9498], ["C", "4c", 0.1913, 0.0727, 0.3659], ["C", "4c", 0.2023, 0.6444, 0.676], ["C", "4c", 0.2118, 0.8485, 0.3887], ["C", "4c", 0.2352, 0.187, 0.8006], ["C", "4c", 0.2438, 0.8319, 0.2545], ["C", "4c", 0.2413, 0.3775, 0.143], ["H", "4c", -0.0152, 0.9936, 0.3299], ["H", "4c", 0.0029, 0.6714, 0.9228], ["H", "4c", 0.0296, 0.8505, 0.4326], ["H", "4c", 0.0558, 0.9439, 0.8422], ["H", "4c", 0.0562, 0.0913, 0.2552], ["H", "4c", 0.0841, 0.3105, 0.621], ["H", "4c", 0.0912, 0.6654, 0.2939], ["H", "4c", 0.098, -0.0083, 0.0371], ["H", "4c", 0.1145, 0.335, 0.5284], ["H", "4c", 0.1102, 0.663, 0.6376], ["H", "4c", 0.1122, 0.5293, 0.7715], ["H", "4c", 0.1169, 0.6241, 0.4465], ["H", "4c", 0.1523, 0.1107, 0.5778], ["H", "4c", 0.1698, 0.8357, 0.5012], ["H", "4c", 0.1748, 0.1777, 0.4095], ["H", "4c", 0.1759, 0.4426, 0.9842], ["H", "4c", 0.165, 0.2289, 0.8363], ["H", "4c", 0.2268, 0.792, 0.7007], ["N", "4c", 0.2055, 0.5181, 0.192], ["F", "4c", 0.0248, 0.267, 0.1192]], "relaxed_in": "r²SCAN+rVV10", "before_relaxation": {"source": "a measured one from the Crystallography Open Database", "space_group": "C2", "cell": {"a": 10.707, "b": 6.833, "c": 18.393, "beta": 98.58}, "sites": [["C", "4c", 0.0815, 0, 0.3082], ["C", "4c", 0.0978, 0.7121, 0.9153], ["C", "4c", 0.1279, 0.8584, 0.8691], ["C", "4c", 0.1301, 0.782, 0.4425], ["C", "4c", 0.1521, 0.274, 0.5867], ["C", "4c", 0.1526, 0.8019, 0.3059], ["C", "4c", 0.1601, 0.2602, 0.1088], ["C", "4c", 0.1839, 0.4973, 0.7356], ["C", "4c", 0.1861, 0.1158, 0.0628], ["C", "4c", 0.1922, 0.592, 0.9495], ["C", "4c", 0.1943, 0.0655, 0.3653], ["C", "4c", 0.2017, 0.6387, 0.6762], ["C", "4c", 0.2141, 0.8447, 0.3872], ["C", "4c", 0.2306, 0.1917, 0.7995], ["C", "4c", 0.2489, 0.833, 0.2552], ["C", "4c", 0.2496, 0.3892, 0.1438], ["H", "4c", 0.0021, 0.9906, 0.3274], ["H", "4c", 0.0147, 0.6948, 0.9233], ["H", "4c", 0.0468, 0.8344, 0.4284], ["H", "4c", 0.0638, 0.9387, 0.8459], ["H", "4c", 0.072, 0.0729, 0.2624], ["H", "4c", 0.0982, 0.3133, 0.6213], ["H", "4c", 0.1003, 0.6839, 0.2976], ["H", "4c", 0.1223, 0.0345, 0.04], ["H", "4c", 0.1219, 0.3301, 0.5395], ["H", "4c", 0.1234, 0.6524, 0.6425], ["H", "4c", 0.125, 0.5244, 0.7667], ["H", "4c", 0.1259, 0.6417, 0.4438], ["H", "4c", 0.1518, 0.1339, 0.5828], ["H", "4c", 0.1645, 0.8302, 0.4903], ["H", "4c", 0.1734, 0.1522, 0.4041], ["H", "4c", 0.1728, 0.4941, 0.9811], ["H", "4c", 0.1744, 0.2218, 0.8318], ["H", "4c", 0.2245, 0.766, 0.6975], ["N", "4c", 0.2133, 0.5254, 0.1945], ["F", "4c", 0.0384, 0.2831, 0.1206]]}}, "values": {"formation_energy_eV_per_atom": -0.075, "energy_above_hull_meV_per_atom": 211, "cohesive_energy_eV_per_atom": 4.83, "band_gap_eV": 2.7, "gap_is_direct": false, "least_direct_gap_eV": 2.73, "density_g_per_cm3": 1.29, "volume_Å3_per_atom": 8.72, "magnetic_order": "none", "covalent_groups_of_non_metals_per_formula_unit": {"C16H18FN": 1}, "dimensions_of_bonding": 0, "is_polar": true, "nearest_neighbours_Å": {"C–H": 1.08, "C–N": 1.29, "C–C": 1.35, "C–F": 1.35}, "neighbours": {"C1 and C12": "2 H at 1.09 to 1.10 Å (106 to 109° apart) and 2 C at 1.50 to 1.56 Å (C–C–C 86 to 111°)", "C2, C3, C8, C9 and C10": "1 H at 1.08 to 1.09 Å and 2 C at 1.35 to 1.50 Å (C–C–C 119 to 121°)", "C4 and C5": "3 H at 1.09 to 1.10 Å and 1 C at 1.52 Å", "C6 and C11": "1 H at 1.09 Å and 3 C at 1.51 to 1.57 Å", "C7": "1 F at 1.35 Å and 2 C at 1.38 and 1.40 Å", "C13": "4 C (2 at 1.52 and 2 at 1.57 Å)", "C14": "1 H at 1.10 Å, 1 N at 1.29 Å and 1 C at 1.44 Å (N–C–C 122°)", "C15": "3 C (1 at 1.35, 1 at 1.44 and 1 at 1.51 Å)", "C16": "1 N at 1.39 Å and 2 C at 1.40 Å", "H1, H2, H3, H4, H5, H6, H7, H8, H9, H10, H11, H12, H13, H14, H15, H16, H17 and H18": "1 C at 1.08 to 1.10 Å", "N": "2 C at 1.29 and 1.39 Å (119° apart)", "F": "1 C at 1.35 Å"}, "lowest_mixture_of_other_formulas": [{"formula": "CH4", "space_group": "I-43m", "share_of_atoms": 0.486, "formation_energy_eV_per_atom": -0.258, "structure_is_from": "the Materials Project"}, {"formula": "C", "share_of_atoms": 0.347}, {"formula": "NH4F", "space_group": "P-43m", "share_of_atoms": 0.167, "formation_energy_eV_per_atom": -0.962, "structure_is_from": "our own calculations"}], "energy_above_that_mixture_meV_per_atom": 211}, "measured": ["Measured at 180 K: a = 10.707 Å, b = 6.833 Å, c = 18.393 Å and β = 98.58° (Inorganic Chemistry, 2011; COD 4324519). The relaxed volume is 5.7% smaller. In the measured cell, the relaxed fractional coordinates put every atom but H within 0.18 Å of its measured place, and every H within 0.36 Å. A measured place of H is often rough, above all where it was found with X-rays, which hardly see H and put it too near the atom that it is bonded to."], "notes_on_the_results": {"notes": ["DFT reaches this structure both by itself and after a learned potential has taken the relaxation's first steps. No distortion of lower symmetry was looked for, except any that an order of spins or orbitals brings, so the crystal may be unstable against one.", "Its volume ends 6% smaller than in the measured structure from which it began. The calculation leaves out thermal and zero-point expansion.", "The strongest bonds, judged by their lengths, form separate C₁₆H₁₈NF groups, and the shortest contact between those is H–H at 2.17 Å. Between atoms other than H it is C–F at 3.17 Å.", "The NH₄F in the mixture lies 11 meV per atom below a measured form, which is in space group P6_3mc (COD 2107259).", "No moments survive from a start with parallel spins.", "The band gap is indirect, from the zone-boundary point k = (0, 0, 0.5) to the zone-boundary point k = (1, 0, 0). The least direct gap lies at a point near k = (0.6, 0, 0.06). Here k is in the reciprocal axes of the conventional cell."]}, "run_times": {"relaxation_and_ground_state": ["The learned potential PET-MAD, first guess at the structure, which DFT may not use (72 atoms): 64 s on 4 vCPUs (AMD EPYC).", "r²SCAN+rVV10 single point, 2 runs (72 atoms, 15 k-points, spin-polarised): 12 to 27 s each on 16 vCPUs.", "r²SCAN+rVV10 relaxation, 3 runs (72 atoms): from 22 s (9 k-points, 12 steps) to 37 s (64 k-points, 2 steps) on 16 vCPUs, summing to 91 s.", "r²SCAN+rVV10 single point with band energies, 2 runs (72 atoms, 15 k-points): 26 s (bands at 52 k-points) and 33 s (bands at 27 k-points) on 16 vCPUs.", "Together these used 55 vCPU-minutes."]}}